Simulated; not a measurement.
{"formula": "Nb5Ga", "space_group": "Cmmm", "property": "surface energy and work function", "of": {"face": "(0 1 0)", "terminations": ["NbGa, with Nb at 2.18 Å beneath it as cut", "Nb, with Nb at 0.11 Å and Nb at 2.34 Å beneath it as cut"]}, "method": {"name": "r²SCAN on a slab", "program": "dft", "known_error": "In our r²SCAN tests, work functions were 0.2 eV too low on average and up to 0.7 (37 faces of 16 crystals), and five elements' mean surface energies within 21% of measurement; compounds' are untested."}, "notes": ["The surface stress is rough: in our test on one face of a metal, it went from 0.8 to 1.9 N/m with the mesh and the thickness.", "The cut breaks 26.0 Nb–Ga (2.87 to 3.12 Å) and 26.0 Nb–Nb (2.78 to 3.20 Å) bonds per nm², for the two new faces together.", "The slab's two sides differ, so its energy and stress are their means, and any pair of numbers is in the order of the terminations.", "The slab is bare and stoichiometric. A learned potential (PET-OMat) chose its cut and starting positions, from which r²SCAN relaxed it, with its middle held. A reconstruction may have been missed, and no other thickness was tried."], "values": {"mean_surface_energy_J_per_m2": 1.96, "work_function_eV": [4.28, 4.58], "mean_tensile_surface_stress_averaged_over_directions_N_per_m": 2.8, "outer_atoms_move_out_from_slab_middle_A": [{"Nb": -0.06, "Ga": -0.1}, {"Nb": -0.1}]}, "structure": {"cell": {"a": 4.469, "b": 13.619, "c": 3.446}, "sites": [["Nb", "2a", 0, 0, 0], ["Nb", "4i", 0, 0.3315, 0], ["Nb", "4j", 0, 0.1601, 0.5], ["Ga", "2c", 0.5, 0, 0.5]], "relaxed_in": "r²SCAN", "starting_structure": "a calculated one from the Alexandria database", "slab": {"atoms": 12, "thickness_A": 13.6, "surface_cell": {"a": 3.45, "b": 4.47, "gamma": 90.0}}}, "ground_state": {"method": "r²SCAN", "program": "dft", "energy_above_hull_meV_per_atom": 38, "magnetic_order": "none"}, "run_times": {"this_property": ["The learned potential PET-OMat, first guess at the structure, which DFT may not use (6 atoms): 8 s on 4 vCPUs (Intel Xeon).", "The learned potential PET-OMat, screening and relaxations of candidate slabs, 3 runs (at most 112 atoms): from 53 s (1 face) to 3.6 min (13 faces) on 16 vCPUs (AMD EPYC), summing to 5.9 min.", "r²SCAN relaxation in a fixed cell (12 atoms, 99 k-points, cell with vacuum, 5 steps): 48 s on 4 vCPUs (Intel Xeon 6975P-C).", "r²SCAN relaxation in a fixed cell, 3 runs (cell with vacuum, 6 steps): from 41 s (48 atoms, 33 k-points) to 3.2 min (30 atoms, 81 k-points) on 16 vCPUs, summing to 5.0 min.", "r²SCAN single point, 4 runs: from 23 s (6 atoms, 2,080 k-points) to 8.6 min (48 atoms, 64 k-points, cell with vacuum) on 4 vCPUs, summing to 11 min.", "r²SCAN single point, 4 runs: from 8 s (6 atoms, 2,048 k-points) to 2.6 min (30 atoms, 104 k-points, cell with vacuum) on 16 vCPUs, summing to 4.5 min.", "Together these used 4.9 vCPU-hours.", "These runs were for 4 cuts of its faces together."]}}